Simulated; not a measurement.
{"subject": "Diffusion of one W adatom on bare RuAl(110)", "series": ["Adatoms on bare RuAl(110), in which the adatom changes", "W adatoms on bare faces of compounds and semiconductors, in which the substrate changes"], "substrate": "The cell has Al₃₂Ru₃₂ and one adatom, in 11.91 × 10.31 Å at 125°, and is 21.8 Å high. The slab was cut from the bulk crystal, with 4 atomic layers. The lowest 2 are held at the bulk's places. Its lattice constants are r²SCAN+rVV10's. In r²SCAN+rVV10 this slab is slightly lower with weak magnetic moments, which may be an artefact of the functional. The clean slab was relaxed in each semilocal method, also from one random shake, which found nothing lower by over 0.02 eV.", "method": {"rev-vdW-DF2": "Plane-wave PAW in the DFT code, with a cutoff of 420 eV (the middle of a smooth one), 3 × 3 k-points centred on Γ, Gaussian smearing of 0.15 eV extrapolated to zero, and a dipole correction. Sites and saddles were run without spin, unless a test of each found a lower magnetic state. Each site and saddle is converged to 0.03 eV/Å on DFT's own forces, and each saddle's DFT curvature along its path is negative or nearly zero, unless a doubt says otherwise. Forces had an SCF tolerance of 1e-6 eV an atom, which is looser than the default. Each energy had the default, and the program's search for lower electronic states. In a magnetic slab that search keeps the order of the slab's moments.", "r²SCAN+rVV10": "Converged in the same way in the same cell, with a cutoff of 450 eV. Its points began at rev-vdW-DF2's, and it had no search of its own for other sites or paths.", "RPBE": "Converged in the same way in the same cell, with a cutoff of 420 eV. Its points began at rev-vdW-DF2's, and it had no search of its own for other sites or paths.", "search": "The learned potential PET-MAD-S v1.6.0 and then PET-OMat-S v1.0.0, corrected to this case's 12 rev-vdW-DF2 points, proposed the structures. From 9 unlike places it found 2 sites and traced 3 paths between sites. Exchange with the surface's atoms isn't covered. Every energy here is DFT's, but which sites a saddle joins, and the stability of each point in other directions, rest on that corrected potential.", "left_out": "The energies have no zero-point or thermal part, and no spin–orbit coupling. The cell is neutral, and the surface has no defects but those named."}, "known_errors": ["Against 87 measured barriers on flat faces, mostly of metals, r²SCAN+rVV10's median error is 26% (0.08 eV), more often too high than too low, which misses our mark of 20%. Between cases that share an adatom or a substrate and differ by over 0.1 eV, it has the right order in 169 of 186 pairs, with a mean error of 47% of the mean difference. The measurements have errors too, and those of different laboratories sometimes differ severalfold. Only 9 of them aren't on metals (Ge(001), Si(001), TiO2(110), graphene), and there the median error is 31% (0.09 eV), or 26% in PBEsol.", "Against 26 measured adsorption energies of metal atoms, nearly all on metals, r²SCAN+rVV10's median error is 26% (0.53 eV; always guessing the measured median gives 15%), and it binds too strongly in 21. That misses our mark of 10%.", "A harder search from other starts, begun on another potential, was made for 19 random cases of this sort (4 slower ones, on the less symmetric faces above all, had not ended, and may do worse). It changed 1 of 18 barriers by over 0.03 eV (+0.12 eV), and 3 more had a value in only one of the searches. Rearranged structures are only met by chance, and it met one over 0.1 eV below the usual search's lowest in 4 of those cases. In one its lowest site was 0.1 eV (3%) lower.", "Thicker or wider slabs of this sort weren't tried with an adatom."], "meanings": "An adsorption energy is from the clean slab and the free atom, and is negative where the atom binds. A barrier for hopping is the highest saddle on the lowest route that was found from the adatom's lowest site to a copy of it, less that site's energy. A structure counts as rearranged, and not as a site, if an atom of the slab has left its place, or if the adatom lies over 2 Å below where it would touch the slab from above (by covalent radii).", "doubts": ["Some of these results are doubtful; see the notes after them."], "energies_eV": {"barrier for hopping, in the easiest direction": {"rev-vdW-DF2": 1.723, "r²SCAN+rVV10": 1.691, "RPBE": 1.576}, "adsorption energy": {"rev-vdW-DF2": -6.853, "r²SCAN+rVV10": -6.248, "RPBE": -5.703}}, "agreement_between_methods": ["The barrier for hopping spans 0.147 eV among these 3 methods, or 9% of their mean size.", "The adsorption energy spans 1.150 eV among these 3 methods, or 18% of their mean size.", "They agree on the sign of each energy that more than one of them gives."], "rates_per_second": {"about": "At 25, 100, 250 and 400 °C, for crossing one copy of that saddle from the site that its barrier counts from, by transition-state theory with no tunnelling or recrossing. Every method takes rev-vdW-DF2's prefactors, which treat the adatom alone, on a held slab, as a quantum harmonic oscillator. The prefactors haven't been checked against measurements, and an error of 0.1 eV in a barrier changes a rate 49-fold at 25 °C and 5.6-fold at 400 °C.", "hopping, in the easiest direction": {"prefactor": "2.7e12, 2.7e12, 2.6e12, 2.6e12 (from vibrations of 2.1, 3.8 and 5.7 THz at the site, and 3.3 and 5.4 THz across the saddle)", "rev-vdW-DF2": "2.0e-17, 1.4e-11, 6.7e-5, 3.3e-1", "r²SCAN+rVV10": "7.0e-17, 3.9e-11, 1.4e-4, 5.8e-1", "RPBE": "6.1e-15, 1.4e-9, 1.7e-3, 4.2e0", "fastest_over_slowest": "3.1e2, 97, 26, 13"}}, "routes_in_rev-vdW-DF2": {"barrier for hopping, in the easiest direction": "Routes of this height span the whole plane. On the corrected potential one of them has 1 move, of 3.0 Å, and advances by (-3.0, 0.0) Å."}, "sites_and_saddles_in_rev-vdW-DF2": {"lowest site": {"nearest_neighbours_A": "2 Ru at 2.28", "height_over_the_clean_slab's_outermost_atom_A": 1.66, "most_displaced_atom_of_the_slab": "Al, by 0.13 Å", "adatom's_Bader_charge_e": -0.17, "adatom's_Hirshfeld_moment_muB": 0.0, "change_in_the_work_function_eV": -0.52, "atoms_around_the_adatom_A": "W 0.00 0.00 0.00; Ru -1.53 0.00 -1.69; Ru 1.53 0.00 -1.69; Al 0.00 2.21 -1.59; Al 0.00 -2.21 -1.59; Al 0.00 0.00 -3.84; Al -2.98 2.14 -1.62; Al -2.98 -2.14 -1.62; Al 2.98 2.14 -1.62; Al 2.98 -2.14 -1.62"}, "saddle of the hop": {"energy_over_the_lowest_site_eV": 1.723, "nearest_neighbours_A": "1 Ru at 2.24, 1 Al at 2.41", "height_over_the_clean_slab's_outermost_atom_A": 1.67, "most_displaced_atom_of_the_slab": "Al, by 0.37 Å", "adatom's_Bader_charge_e": -0.28, "adatom's_Hirshfeld_moment_muB": 0.0, "change_in_the_work_function_eV": -0.41, "adatom's_rough_share_of_the_motion_along_the_path": 0.69, "atoms_around_the_adatom_A": "W 0.00 0.00 0.00; Ru 0.57 1.39 -1.66; Al -1.18 -0.81 -1.95; Al 2.12 -0.67 -1.64; Ru 0.50 -2.60 -1.53; Ru -2.38 1.36 -1.55; Ru 0.54 -0.64 -3.78; Al -0.99 3.52 -1.64; Ru -2.52 -2.85 -1.71; Ru 3.52 1.48 -1.70; Al -1.01 1.43 -3.80"}}, "clean_surface": {"work_function_eV": {"rev-vdW-DF2": 4.91, "r²SCAN+rVV10": 4.83, "RPBE": 4.59}, "top_layer's_d_band_centre_from_the_Fermi_level_eV": {"rev-vdW-DF2": {"Ru": -0.86}}, "largest_Hirshfeld_moment_of_an_atom_muB": {"rev-vdW-DF2": 0.0, "r²SCAN+rVV10": 0.32, "RPBE": 0.0}}, "free_atom": {"moment_muB": {"rev-vdW-DF2": 6.0, "r²SCAN+rVV10": 6.0, "RPBE": 6.0}, "note": "Each is that method's lowest state, while the real atom has 4 unpaired electrons (by ASE's table)."}, "notes_on_the_results": {"doubts": ["For the saddle of the hop, the program warned in r²SCAN+rVV10 that it couldn't confirm the electronic state as the lowest.", "The clean slab is magnetic in r²SCAN+rVV10 (up to 0.32 μB on an atom), but not in rev-vdW-DF2 and RPBE. That magnetism may be an error of the functional, which its values then carry."]}, "run_times": ["r²SCAN+rVV10 relaxation of a clean slab (64 atoms): 1,254 s on 16 vCPUs (AMD EPYC).", "rev-vdW-DF2 relaxation of a clean slab, 2 runs (64 atoms): 90 to 283 s each on 16 vCPUs (AMD EPYC).", "search for sites and paths on the learned potential PET-MAD-S v1.6.0 (65 atoms): 135 s on 8 vCPUs (AMD EPYC).", "rev-vdW-DF2 single points that steer the search in the DFT code, 4 runs (65 atoms): 40 to 105 s each on 16 vCPUs (AMD EPYC, Intel Xeon).", "search for sites and paths on the learned potential PET-OMat-S v1.0.0, corrected to the DFT points so far, 3 runs (65 atoms): 112 to 219 s each on 8 vCPUs (AMD EPYC, Intel Xeon).", "rev-vdW-DF2 points that settle a minimum, and its search for lower states, in the DFT code (65 atoms): 139 s on 16 vCPUs (AMD EPYC).", "rev-vdW-DF2 points that settle a saddle, and its search for lower states, in the DFT code (65 atoms): 204 s on 16 vCPUs (AMD EPYC).", "rev-vdW-DF2 single point of a clean slab, with the search for lower states, in the DFT code (64 atoms): 183 s on 16 vCPUs (AMD EPYC).", "rev-vdW-DF2 states of a free atom in the DFT code (1 atoms): 30 s on 8 vCPUs (AMD EPYC).", "rev-vdW-DF2 single points for the adatom's vibrations in the DFT code, 2 runs (65 atoms): 166 to 197 s each on 16 vCPUs (AMD EPYC 9755).", "r²SCAN+rVV10 single point of a clean slab, with the search for lower states, in the DFT code (64 atoms): 363 s on 16 vCPUs (AMD EPYC).", "r²SCAN+rVV10 states of a free atom in the DFT code (1 atoms): 31 s on 8 vCPUs (AMD EPYC).", "r²SCAN+rVV10 points that settle a minimum, and its search for lower states, in the DFT code (65 atoms): 891 s on 16 vCPUs (AMD EPYC).", "r²SCAN+rVV10 points that settle a saddle, and its search for lower states, in the DFT code (65 atoms): 1,865 s on 16 vCPUs (Intel Xeon).", "RPBE relaxation of a clean slab, 2 runs (64 atoms): 79 to 199 s each on 16 vCPUs (AMD EPYC).", "RPBE single point of a clean slab, with the search for lower states, in the DFT code (64 atoms): 186 s on 16 vCPUs (AMD EPYC).", "RPBE states of a free atom in the DFT code (1 atoms): 13 s on 8 vCPUs (AMD EPYC).", "RPBE points that settle a minimum, and its search for lower states, in the DFT code (65 atoms): 304 s on 16 vCPUs (Intel Xeon).", "RPBE points that settle a saddle, and its search for lower states, in the DFT code (65 atoms): 376 s on 16 vCPUs (Intel Xeon 6975P-C)."]}